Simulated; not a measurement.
{"formula": "Hf3TiO8", "space_group": "I-42m", "property": "quasiparticle band gap", "method": {"name": "G₀W₀ from r²SCAN with the DFT code's correction for the incomplete basis, without phonons or spin–orbit coupling, but for the values that name the coupling", "program": "The DFT code, with the basis correction from", "known_error": "In our tests on 28 compounds of Ti, V or Cr, G₀W₀ from r²SCAN with the basis correction and the self-energy's diagonal alone missed 9 measured band gaps by 0.3 eV on average (by 6% in the median) and by 0.9 at worst, and was too wide in 7 and too narrow in 2. It lay from 0.27 eV below to 2.61 eV above the 19 measured optical gaps, which excitons can lower, and differed from them by 32% in the median. Spin–orbit coupling was included in 24 of those tests."}, "notes": ["For the gap with spin–orbit coupling, each band edge is moved as the coupling moves it in r²SCAN.", "Excitons absorb light below this gap: by some tens of meV in a covalent semiconductor, by up to several tenths of an eV in an oxide, and by 1 to 4 eV where molecular ions or separate groups, such as NO₂⁻ or VO₄³⁻, hold them.", "Coordinates of k are in the reciprocal axes of the conventional cell."], "values": {"band_gap_eV": 5.44, "gap_type": "indirect", "valence_top_at": "zone-boundary point k = (0, 0, 1)", "conduction_bottom_at": "zone-boundary point k = (0.5, 0.5, 0)", "least_direct_gap_eV": 5.58, "least_direct_gap_at": "zone-boundary point k = (0, 0, 1)", "numerical_error_eV": 0.25, "quasiparticle_weight_at_valence_top": 0.77, "quasiparticle_weight_at_conduction_bottom": 0.75, "gap_between_the_same_states_in_r²SCAN_eV": 3.88, "gap_between_the_same_states_with_bare_exchange_eV": 16.7, "band_gap_with_spin_orbit_eV": 5.43, "least_direct_gap_with_spin_orbit_eV": 5.57}, "structure": {"cell": {"a": 5.012, "c": 10.408}, "sites": [["Hf", "2a", 0, 0, 0], ["Hf", "4d", 0, 0.5, 0.25], ["Ti", "2b", 0, 0, 0.5], ["O", "8i", 0.208, 0.208, 0.1572], ["O", "8i", 0.2238, 0.2238, 0.4084]], "relaxed_in": "r²SCAN", "starting_structure": "an ordered model of a disordered alloy, made by putting other elements into a structure from the Materials Project or the Crystallography Open Database and relaxing it with the learned potential PET-OMat"}, "ground_state": {"method": "r²SCAN", "program": "dft", "energy_above_hull_meV_per_atom": 35, "band_gap_eV": 3.88, "band_gap_with_spin_orbit_eV": 3.87, "magnetic_order": "none"}, "notes_on_the_results": {"notes": ["On 32 k-points, with the screening and the empty bands cut off at 100 eV, G₀W₀'s gap is an unconverged 5.51 eV between the final edge states. Extrapolating the mesh, from 16 and 32 points, changes that by −0.01 eV. The DFT code's own correction for the incomplete basis, taken from two further runs on that finer mesh, one without it and one with it and with the program's own choice of bands and screening cutoff, changes it by −0.07 eV. The numerical error is about ±0.25 eV, mostly from the basis. The basis's share of that error isn't measured for this crystal, but is taken as 40% of the correction, and at least 0.25 eV.", "The compact d levels of Ti converge very slowly with the basis in GW, so where they form a band edge, the gap rests on the DFT code's correction for that basis, and may be off by a few tenths of an eV. Its accuracy isn't established for Ti, where the error may be larger.", "Spin–orbit coupling changes r²SCAN's gap by under 0.02 eV.", "As is usual, this G₀W₀ takes only the self-energy's diagonal, and linearises the quasiparticle equation. The weights Z are from the runs without the basis correction.", "The DFT code gives the quasiparticle levels and their correction for the basis, and our own scripts extrapolate them in k-points and interpolate them onto a denser mesh of k-points."]}, "run_times": {"this_property": ["G₀W₀@r²SCAN quasiparticle energies with their ground state, 2 runs (12 atoms, 366 bands, 100 eV screening cutoff): 21 s (16 k-points) and 47 s (32 k-points) on 4 vCPUs (Intel Xeon).", "r²SCAN single point with band energies (12 atoms, 75 k-points, bands at 6 k-points): 9 s on 4 vCPUs (AMD EPYC).", "G₀W₀@r²SCAN quasiparticle energies without the basis correction, with their ground state (12 atoms, 32 k-points, 366 bands, 100 eV screening cutoff): 36 s on 4 vCPUs (Intel Xeon).", "G₀W₀@r²SCAN quasiparticle energies with the basis correction, with their ground state (12 atoms, 32 k-points, 301 bands, 101 eV screening cutoff): 47 s on 4 vCPUs (Intel Xeon).", "r²SCAN+SOC single point with band energies (12 atoms, 75 k-points, with a search for the band edges over many further k-points): 18 s on 16 vCPUs (AMD EPYC).", "Together these used 15 vCPU-minutes."]}}